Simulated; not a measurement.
{"formula": "YVO4", "space_group": "I4_1/amd", "property": "relaxed structure and ground state", "method": {"name": "r²SCAN+D3", "program": "dft", "in_general": "The crystal is relaxed with density functional theory in a plane-wave PAW code, using r²SCAN+D3, with spin. That is r²SCAN, a meta-GGA functional, with the D3(BJ) correction for dispersion forces. DFT starts from a learned potential's guess (PET-MAD or PET-OMat) where that lies near the starting structure, and from the starting structure too where the guess goes far. A few collinear magnetic orders are tried wherever a moment survives, and the relaxation keeps the starting symmetry unless such an order lowers it. All this is at 0 K, for perfectly ordered crystals, without zero-point energy, spin–orbit coupling or a Hubbard U. D3 adds an attraction between pairs of atoms, whose strength goes by their elements and their numbers of neighbours. It is used with Becke–Johnson damping and without its three-body term. D4 has one, but its pair terms differ too, since they depend on charges and have other fitted numbers. In the binding between layers, chains or molecules, that difference outweighed the triples in about half of 38 crystals that we compared. For some elements the pairs' strength can change abruptly with the number of neighbours, which put steps of up to 75 meV per atom in the energies of their measured crystals as we scaled the cells. Such steps turned up with Cr, Mn, Fe, Co, Ni, Ge, Mo, Tc, Ru, Pd, In, Sn, W, Re, Tl and Pb, though seldom with some of them."}, "structure": {"origin_choice": 2, "cell": {"a": 7.107, "c": 6.273}, "sites": [["Y", "4a", 0, 0.75, 0.125], ["V", "4b", 0, 0.25, 0.375], ["O", "16h", 0, 0.0656, 0.2013]], "relaxed_in": "r²SCAN+D3", "starting_structure": "a measured one from the Crystallography Open Database", "before_relaxation": {"space_group": "I4_1/amd", "origin_choice": 2, "cell": {"a": 7.118, "c": 6.289}, "sites": [["Y", "4a", 0, 0.75, 0.125], ["V", "4b", 0, 0.25, 0.375], ["O", "16h", 0, 0.0658, 0.2008]]}}, "values": {"volume_Å3_per_atom": 13.2, "density_g_per_cm3": 4.27, "formation_energy_eV_per_atom": -3.303, "band_gap_eV": 3.35, "least_direct_gap_eV": 3.35, "magnetic_order": "none"}, "measured": ["Measured at an unlisted temperature: a = 7.118 Å and c = 6.289 Å (Chakoumakos et al., Journal of Solid State Chemistry, 1994; COD 9009764). The relaxed volume is 0.6% smaller. In the measured cell, the relaxed fractional coordinates put every atom within 0.01 Å of its measured place."], "notes_on_the_results": {"notes": ["Relaxed YVO₄: space group I4_1/amd, 12 atoms in the primitive cell, 13.20 Å³ per atom, 4.27 g/cm³", "Neighbours: Y has 8 O (4 at 2.29 and 4 at 2.43 Å) [distorted YO₈ triangular dodecahedron]. V has 4 O at 1.70 Å [VO₄ tetrahedron, angles 100 to 114°]. O has 1 V at 1.70 Å and 2 Y at 2.29 and 2.43 Å. The shortest Y–V distance is 3.14 Å, Y–Y 3.88 Å and V–V 3.88 Å.", "Formation energy: −3.303 eV per atom, from hcp Y (space group P6_3/mmc, ferromagnetic in r²SCAN+D3, unlike the real metal; the moments lower it by about 40 meV per atom), bcc V (space group Im-3m) and O₂ molecules.", "Magnetism: no moments survive from a start with parallel spins.", "Band gap (r²SCAN+D3): 3.35 eV, direct, at Γ."]}, "run_times": {"this_calculation": ["r²SCAN+D3 single point, 2 runs (12 atoms): 5 s (256 k-points) and 9 s (4×4×4 k-mesh, spin-polarised) on 4 vCPUs (AMD EPYC).", "r²SCAN+D3 relaxation (12 atoms, 4×4×4 k-mesh, 6 steps): 13 s on 4 vCPUs (AMD EPYC).", "r²SCAN+D3 single point with band energies, 3 runs (12 atoms, 4×4×4 k-mesh): from 4 s (bands at 9 k-points) to 10 s (bands at 60 k-points) on 4 vCPUs, summing to 19 s.", "s-dftd3, D3 dispersion energies at several volumes (12 atoms): 1 s on 4 vCPUs (Intel Xeon).", "Together these used 3.1 vCPU-minutes."]}}